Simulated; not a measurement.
{"formula": "La2NiBi4", "space_group": "P-4m2", "property": "optical response and colour of a metal", "method": {"name": "r²SCAN+rVV10", "program": "dft", "known_error": "In our tests on 21 metals, its reflectance near 633 nm missed the measured one by 4 percentage points in the median, but by 19 to 28 in copper, TiN and AuAl₂, and in an earlier test by 38 in VN."}, "notes": ["The spectrum is that of independent particles, without local fields or spin–orbit coupling. The free electrons' damping isn't calculated, but taken as 0.1 eV. The transitions between bands are smeared by 0.1 eV, and their lifetimes, which would smooth peaks and dips, are left out.", "A reflectance is a flat surface's at normal incidence, and the colour is that of its mirror reflection in daylight. They and ε are means over polarisations. The film is free-standing and has that mean ε, and the sunlight is AM1.5G. The sphere is far smaller than the wavelength, and a value for a range is a mean over photon energy. The dip is the lowest clear local minimum from 390 to 750 nm, and its place is only rough.", "r²SCAN+rVV10 misplaces the f levels of La, so the transitions from or to them are unreliable.", "The lowest plasmon is taken as the first energy at which ε₁ rises through zero with an ε₂ under 2, or under 5 if that zero is sharp. The strongest peak of energy loss can lie far higher. Over 8 eV ε₁ often grazes zero, so the plasmon can be many eV wide, and another zero could have counted. Its energy hasn't been tested against measurement."], "structure": {"cell": {"a": 4.546, "c": 9.899}, "sites": [["La", "2g", 0, 0.5, 0.2301], ["Ni", "1a", 0, 0, 0], ["Bi", "1c", 0.5, 0.5, 0.5], ["Bi", "1d", 0, 0, 0.5], ["Bi", "2g", 0, 0.5, 0.8744]], "relaxed_in": "r²SCAN+rVV10", "starting_structure": "a calculated one, made by putting other elements into a structure from the Materials Project or the Crystallography Open Database and relaxing it with the learned potential PET-OMat"}, "values": {"unscreened_plasma_energy_of_free_electrons_eV": 3.79, "least_unscreened_plasma_energy_over_polarisations_eV": 1.33, "polarisation_of_plasmon_and_onset": "across c", "lowest_plasmon_eV": 13.36, "interband_onset_eV": null, "reflectance_percent": {"450 nm": 41, "550 nm": 39, "633 nm": 43, "650 nm": 47}, "permittivity_at_633_nm": {"ε1": 1.5, "ε2": 7.8}, "dip_in_reflectance": {"wavelength_nm": 520, "reflectance_percent": 38}, "interband_ε2": {"0.5 eV": 82, "0.75 eV": 45, "1 eV": 22, "1.25 eV": 13, "1.5 eV": 8.9, "2 eV": 7.9, "3 eV": 13, "5 eV": 8.4}, "colour_CIELAB": {"L*": 69, "a*": 4, "b*": -2, "C*": 4}, "sunlight_absorbed_by_an_opaque_piece_percent": 43, "daylight_through_a_10_nm_film_percent": 43, "width_of_hyperbolic_range_eV": 0.18, "absorption_of_a_small_sphere_in_water_um2_per_um3": {"400 to 700 nm": 19, "700 to 1350 nm": 5.9}, "mean_interband_ε2_from_800_to_2500_nm": 29}, "ground_state": {"method": "r²SCAN+rVV10", "program": "dft", "energy_above_hull_meV_per_atom": 9, "magnetic_order": "none"}, "notes_on_the_results": {"notes": ["The free electrons' plasma energy is 3.79 eV (4.5 across c and 1.3 along c). The plasmon is given for light polarised across c, where the crystal conducts best. That polarisation's ε₁ first rises through zero at 2.24 eV, but with an ε₂ of 8.5 that is too damped to count as a plasmon. The lowest zero that is sharp, or has little loss, is the plasmon at 13.36 eV.", "Up to 8 eV, the mean ε₂ of the transitions between bands has a local peak of 13 at 3.8 eV. For light polarised across c, the ε₂ of the transitions between bands is already over 1 at 0.3 eV, the lowest energy that is looked at, so no onset is given. A clear window, in which it stays under 1 just above the plasmon, is looked for only where the plasmon lies under 5 eV.", "At 633 nm, by axis, ε is −2.7 + 6.5i across c and 9.9 + 10i along c. Depending on the polarisation, it reflects 46% across c and 37% along c, a contrast of 9 points.", "Between 0.5 and 5 eV, a small sphere of it in water absorbs with its most prominent peak at 1.92 eV, where its cross-section for each volume is 24 μm² per μm³ and ε is −3.6 + 6.3i for the polarisation that absorbs most. By 5 eV that cross-section has risen further, to 63. The sphere's plasmon needs ε₁ near −3.5 and a small ε₂.", "From 0.51 eV to 0.69 eV the crystal is hyperbolic: ε₁ is negative for one polarisation and positive for another, and in both larger in size than ε₂. The loss matters least at 0.64 eV, where ε is −98 + 80i across c and 28 + 22i along c. Its lower end is set by the positive ε₁, and just beyond it ε is 19 + 19i along c. Its upper end is set by the positive ε₁, and just beyond it ε is 27 + 28i along c."]}, "run_times": {"this_property": ["r²SCAN+rVV10 single point with independent-particle optics (7 atoms, 294 k-points, 85 empty bands): 42 min on 4 vCPUs (AMD EPYC)."]}}